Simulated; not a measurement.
{"material": "amorphous Si₅₃Al₃₇La₁₀ oxide", "family": "silicate glasses and oxynitrides", "design": {"base": "Si", "second": "La", "second_percent": 10, "third": "Al", "third_percent": 37, "fourth": null, "fourth_percent": 0, "nitrogen": 0}, "nominal_atomic_percent": {"Al": 13.38, "La": 3.62, "O": 63.83, "Si": 19.17}, "method": "One cell of this glass, which learned potentials quenched from the melt and DFT then relaxed. One cell's values scatter about the glass's. Springs kept the hot anions from pairing. So fast a quench leaves more disorder than a real glass has, and the composition may really crystallise or unmix. VASP then calculated the cells in r²SCAN+rVV10 at one k-point, without spin. A cell counts as relaxed if no force is over 0.15 eV/Å. A learned potential proposes how the ions follow a strain or a field, and directions in which it slides are pinned. That can leave one cell's modulus a fifth too high. The moduli are Voigt's averages, an upper bound. Neighbours are counted within 1.32 times the cation's usual distance to its three nearest anions, and their means are over the cations. The mean bond length averages each kind of bond's median. The formation energy is from the elements' crystals and molecules, whose runs had their own cutoff and k-meshes, with no correction. The electrons' responses are plain r²SCAN's. The spectrum is of independent electrons on a finer mesh, with the empty bands raised by HSE06's shift. Tauc's line is fitted where α is 30,000 to 200,000 per cm, and no gap is given where it ends well below the cells' lowest transitions. The index is at 633 nm, from ε∞ in a finite field, with that spectrum's dispersion.", "check_against_measurements": {"summary": "Against measurements on dense films and bulk glasses of oxides and oxynitrides, this method's mean error, and its root-mean-square error in a change, were: density 1% low and 5% (45 cases); Young's modulus 18% low and 21% (29 cases); index 1% high and 3% (34 cases); dielectric constant κ 3% low and 37% (76 cases); Tauc gap 13% low and 23% (31 cases, and 1 with no value). Over amorphous materials of all sorts, they were 1% high and 2% for 50 bond lengths, and 1% high and 13% for 53 coordination numbers. No formation energy or thermal conductivity was compared.", "properties": {"density": {"bar": "met", "least_change_taken_as_resolved": "12%"}, "Young's modulus": {"bar": "missed, with an error in a change of 21% (23% among films), against a bar of 11% and 64% for predicting no change", "least_change_taken_as_resolved": "26%"}, "refractive index": {"bar": "missed, with an error in a change of 4.1% among films, against a bar of 3.5% and 19% for predicting no change", "least_change_taken_as_resolved": "7%"}, "dielectric constant κ": {"bar": "missed, with an error in a change of 37% (45% among films), against a bar of 15% and 90% for predicting no change", "least_change_taken_as_resolved": "57%"}, "Tauc gap": {"bar": "missed, with an error in a change of 23%, against a bar of 9% and 39% for predicting no change", "least_change_taken_as_resolved": "26%"}, "mean bond length": {"bar": "missed, with an error in a change of 2.7% among films, against a bar of 2% and 22% for predicting no change", "least_change_taken_as_resolved": "4%"}, "mean coordination number": {"bar": "missed, with an error in a change of 13% (15% among films), against a bar of 10% and 69% for predicting no change", "least_change_taken_as_resolved": "17%"}}}, "atoms_in_the_cell": {"Al": 14, "La": 4, "O": 65, "Si": 19}, "density_g_per_cm3": 3.19, "youngs_modulus_gpa": 82.555, "mean_coordination": 4.405, "mean_bond_length_angstrom": 1.833, "formation_energy_ev_per_atom": -3.128, "static_dielectric_constant": 7.553, "refractive_index": 1.633, "tauc_gap_ev": 6.576, "bulk_modulus_gpa": 60.086, "shear_modulus_gpa": 32.476, "electronic_dielectric_constant": 2.634, "hse06_gap_between_levels_at_gamma_ev": 5.901, "failures": [], "structure_from_the_learned_potential": {"cubic_cell_side_angstrom": 10.946, "positions_angstrom": {"Al": [[7.71, 10.576, 8.95], [0.185, 0.174, 2.849], [1.213, 4.349, 2.171], [0.054, 5.724, 8.13], [5.173, 8.036, 2.19], [7.82, 0.149, 1.834], [1.015, 3.615, 10.489], [7.394, 9.133, 6.321], [0.865, 0.584, 5.695], [3.294, 6.243, 4.089], [9.195, 3.984, 6.607], [9.513, 1.868, 1.09], [2.827, 6.11, 9.542], [2.811, 0.427, 9.646]], "La": [[8.915, 5.17, 0.229], [4.44, 10.101, 7.001], [5.95, 2.27, 10.435], [5.929, 6.19, 7.572]], "O": [[6.716, 1.949, 5.575], [9.847, 5.635, 6.598], [3.463, 6.785, 7.97], [5.953, 8.085, 6.526], [0.75, 3.774, 3.71], [7.998, 3.458, 9.881], [1.33, 5.09, 9.322], [9.649, 0.301, 1.92], [3.471, 1.428, 2.808], [0.171, 10.371, 6.796], [5.203, 4.187, 6.293], [8.371, 6.895, 1.876], [1.292, 10.652, 9.285], [8.79, 8.068, 6.379], [0.24, 4.782, 0.766], [3.74, 2.546, 5.087], [9.451, 3.228, 5.119], [9.632, 8.779, 2.877], [5.436, 6.45, 1.21], [7.509, 4.106, 6.978], [7.075, 5.024, 2.68], [4.985, 0.251, 4.733], [3.529, 7.686, 2.7], [9.675, 2.947, 2.43], [2.54, 0.244, 5.174], [9.973, 3.541, 8.159], [0.97, 7.917, 2.198], [4.488, 5.505, 9.834], [2.057, 3.133, 1.115], [4.967, 9.358, 1.106], [1.074, 1.986, 6.737], [5.315, 3.762, 1.158], [0.104, 8.5, 8.769], [5.861, 2.319, 8.117], [3.103, 7.548, 5.364], [2.184, 5.736, 2.593], [1.277, 0.713, 1.625], [5.496, 7.984, 9.938], [7.017, 5.975, 9.961], [6.913, 0.923, 3.071], [2.836, 5.059, 5.286], [6.382, 7.633, 3.383], [6.788, 10.315, 7.505], [8.716, 1.092, 8.874], [6.386, 10.646, 10.168], [3.99, 10.007, 9.526], [7.684, 9.431, 1.33], [2.549, 6.985, 0.153], [7.86, 1.469, 0.659], [9.732, 6.437, 9.207], [8.5, 9.028, 9.139], [10.298, 2.579, 10.565], [10.939, 1.31, 4.222], [4.653, 5.313, 3.437], [3.508, 1.16, 0.168], [2.979, 3.627, 7.43], [9.798, 8.076, 0.218], [10.831, 7.346, 4.688], [0.691, 9.846, 3.929], [1.768, 2.423, 9.412], [2.261, 8.978, 7.377], [7.437, 10.259, 4.993], [3.263, 1.035, 8.002], [1.071, 6.651, 7.092], [8.426, 6.283, 4.533]], "Si": [[9.527, 6.906, 5.578], [0.901, 9.712, 8.056], [5.514, 4.936, 2.176], [5.607, 6.456, 10.517], [10.391, 2.873, 3.902], [6.325, 2.998, 6.758], [2.301, 7.135, 1.723], [0.135, 8.416, 3.5], [3.621, 1.12, 4.386], [7.513, 6.501, 3.242], [2.609, 1.586, 1.446], [6.618, 0.627, 4.604], [5.218, 9.534, 10.474], [2.183, 2.279, 7.842], [9.708, 8.072, 9.515], [8.886, 8.417, 1.507], [9.201, 2.566, 9.255], [3.604, 3.88, 5.959], [2.438, 7.399, 6.827]]}}, "structure_relaxed_by_dft": {"cubic_cell_side_angstrom": 10.927, "positions_angstrom": {"Al": [[7.686, 10.561, 8.926], [0.188, 0.164, 2.842], [1.231, 4.337, 2.166], [0.044, 5.688, 8.125], [5.155, 8.041, 2.206], [7.8, 0.151, 1.825], [1.027, 3.61, 10.468], [7.403, 9.129, 6.304], [0.857, 0.592, 5.692], [3.269, 6.247, 4.089], [9.189, 3.985, 6.585], [9.525, 1.835, 1.071], [2.831, 6.095, 9.525], [2.808, 0.421, 9.619]], "La": [[8.908, 5.147, 0.264], [4.418, 10.025, 6.961], [5.937, 2.269, 10.41], [5.961, 6.175, 7.575]], "O": [[6.713, 1.964, 5.558], [9.831, 5.631, 6.59], [3.465, 6.785, 7.964], [5.975, 8.062, 6.507], [0.771, 3.749, 3.7], [7.999, 3.459, 9.862], [1.336, 5.073, 9.308], [9.63, 0.276, 1.922], [3.474, 1.415, 2.803], [0.146, 10.37, 6.791], [5.198, 4.202, 6.258], [8.333, 6.879, 1.879], [1.275, 10.644, 9.281], [8.811, 8.081, 6.355], [0.253, 4.766, 0.768], [3.724, 2.552, 5.078], [9.438, 3.227, 5.099], [9.602, 8.746, 2.889], [5.409, 6.445, 1.229], [7.505, 4.122, 6.953], [7.047, 5.007, 2.696], [4.982, 0.255, 4.736], [3.509, 7.689, 2.707], [9.672, 2.922, 2.412], [2.529, 0.242, 5.169], [9.971, 3.546, 8.135], [0.953, 7.911, 2.163], [4.488, 5.488, 9.822], [2.087, 3.137, 1.107], [4.938, 9.355, 1.111], [1.074, 2.003, 6.719], [5.286, 3.755, 1.159], [0.087, 8.49, 8.766], [5.852, 2.368, 8.103], [3.098, 7.552, 5.365], [2.17, 5.74, 2.594], [1.264, 0.738, 1.616], [5.494, 7.971, 9.932], [7.017, 5.961, 9.988], [6.886, 0.932, 3.053], [2.802, 5.066, 5.289], [6.357, 7.619, 3.404], [6.764, 10.305, 7.48], [8.707, 1.09, 8.835], [6.366, 10.632, 10.145], [3.971, 9.974, 9.499], [7.649, 9.413, 1.335], [2.56, 6.974, 0.147], [7.867, 1.46, 0.64], [9.71, 6.412, 9.198], [8.458, 8.998, 9.117], [10.297, 2.568, 10.538], [10.923, 1.298, 4.216], [4.622, 5.3, 3.45], [3.514, 1.144, 0.161], [3.003, 3.623, 7.431], [9.764, 8.063, 0.222], [10.839, 7.307, 4.668], [0.7, 9.819, 3.918], [1.781, 2.41, 9.399], [2.228, 8.962, 7.369], [7.446, 10.254, 4.976], [3.257, 1.017, 7.97], [1.063, 6.625, 7.098], [8.426, 6.263, 4.526]], "Si": [[9.529, 6.897, 5.565], [0.878, 9.703, 8.052], [5.485, 4.924, 2.188], [5.596, 6.444, 10.519], [10.383, 2.858, 3.888], [6.317, 3.019, 6.729], [2.294, 7.134, 1.714], [0.138, 8.392, 3.486], [3.615, 1.119, 4.385], [7.487, 6.486, 3.251], [2.618, 1.585, 1.438], [6.613, 0.636, 4.593], [5.199, 9.52, 10.456], [2.191, 2.277, 7.825], [9.673, 8.046, 9.502], [8.854, 8.399, 1.513], [9.198, 2.562, 9.231], [3.595, 3.891, 5.947], [2.423, 7.38, 6.826]]}}, "run_times": ["melt and quench on the learned potential PET-MAD-S 1.6 (with VASP's single points, to correct its pressure), 6 runs (97 to 102 atoms): 3,992 to 4,408 s each on 4 vCPUs (Intel Xeon).", "r²SCAN+rVV10 relaxation in VASP, 6 runs (97 to 102 atoms): 222 to 847 s each on 16 vCPUs (AMD EPYC, Intel Xeon).", "r²SCAN response to a field in VASP, 4 runs (97 to 102 atoms): 985 to 1,653 s each on 16 vCPUs (AMD EPYC, Intel Xeon).", "r²SCAN+rVV10 force constants in VASP, 4 runs (97 to 102 atoms): 397 to 529 s each on 16 vCPUs (AMD EPYC, Intel Xeon).", "r²SCAN+rVV10 elastic constants in VASP, 6 runs (97 to 102 atoms): 589 to 1,686 s each on 16 vCPUs (AMD EPYC, Intel Xeon).", "HSE06 levels in VASP, 4 runs (97 to 102 atoms): 71 to 345 s each on 16 vCPUs (AMD EPYC, Intel Xeon).", "r²SCAN optical spectrum in VASP, 4 runs (97 to 102 atoms): 355 to 450 s each on 16 vCPUs (AMD EPYC).", "r²SCAN response to a field in VASP (again, by damped steps, as the Born charges had missed their sum rule) (102 atoms): 1,210 s on 16 vCPUs (AMD EPYC)."]}